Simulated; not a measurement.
{"formula": "La3GeS6", "space_group": "Cmc2_1", "property": "relaxed structure and formation energy", "method": {"name": "r²SCAN+rVV10", "program": "dft", "known_error": "On compounds with a large volume per atom in our tests, it missed measured formation enthalpies by 0.06 eV per atom and volumes by 1.7% on average. Its competing phases and elements may have used any of our builds. Put on one zero, their energies agreed within 0.13 meV per atom in nine of ten, but about one magnetic run in fifty ended in another state."}, "notes": ["The hull is built from a list of measured and predicted phases of these elements, in the same method. Most of those were relaxed by a learned potential and then loosely by DFT, which in a few left the potential's cell as it was.", "A label such as La1 counts that element's sites, in the structure's order.", "The formation energy is relative to double hcp La, diamond Ge and orthorhombic S₈.", "Our list of phases has no other structure of this formula, so none was compared.", "r²SCAN+rVV10 can choose the wrong magnetic order, or give one to a crystal that really has none."], "caution": "Some of these results are doubtful; see the notes after them.", "structure": {"cell": {"a": 11.094, "b": 13.845, "c": 6.865}, "sites": [["La", "4a", 0, 0.1036, 0], ["La", "8b", 0.1861, 0.3989, 0.0681], ["Ge", "4a", 0, 0.3072, 0.6152], ["S", "4a", 0, 0.2814, 0.2546], ["S", "4a", 0, 0.4636, 0.7649], ["S", "8b", 0.1608, 0.0218, 0.2846], ["S", "8b", 0.1613, 0.2394, 0.7775]], "relaxed_in": "r²SCAN+rVV10", "before_relaxation": {"source": "a calculated one from the Alexandria database", "space_group": "Cmc2_1", "cell": {"a": 11.153, "b": 13.969, "c": 6.874}, "sites": [["La", "4a", 0, 0.1037, 0], ["La", "8b", 0.1869, 0.399, 0.0644], ["Ge", "4a", 0, 0.305, 0.6135], ["S", "4a", 0, 0.2848, 0.2527], ["S", "4a", 0, 0.4621, 0.7564], ["S", "8b", 0.1601, 0.0203, 0.283], ["S", "8b", 0.1628, 0.238, 0.7801]]}}, "values": {"formation_energy_eV_per_atom": -1.928, "energy_above_hull_meV_per_atom": 98, "cohesive_energy_eV_per_atom": 5.45, "band_gap_eV": 0.23, "gap_is_direct": false, "least_direct_gap_eV": 0.42, "density_g_per_cm3": 4.29, "volume_Å3_per_atom": 26.36, "magnetic_order": "antiferromagnetic", "kind_of_order_is_decided_in_this_method": true, "net_moment_μB_per_formula_unit": 0.0, "dimensions_of_bonding": 3, "is_polar": true, "nearest_neighbours_Å": {"Ge–S": 2.31, "La–S": 2.81}, "neighbours": {"La1 and La2": "7 S at 2.81 to 3.12 Å", "Ge": "4 S (2 at 2.31, 1 at 2.40 and 1 at 2.50 Å) [GeS₄ tetrahedron, angles 99 to 124°]", "S1 and S4": "1 Ge at 2.31 to 2.50 Å and 3 La at 2.92 to 3.02 Å", "S2": "1 Ge at 2.40 Å and 4 La (2 at 3.07 and 2 at 3.12 Å)", "S3": "4 La at 2.81 to 2.90 Å"}, "shortest_distances_of_other_pairs_Å": {"La–Ge": 3.86}, "lowest_mixture_of_other_formulas": [{"formula": "La2GeS5", "space_group": "P2_1/c", "share_of_atoms": 0.6, "formation_energy_eV_per_atom": -1.79, "structure_is_from": "the Materials Project"}, {"formula": "La2S3", "space_group": "Pnma", "share_of_atoms": 0.375, "formation_energy_eV_per_atom": -2.538, "structure_is_from": "the Materials Project"}, {"formula": "Ge", "share_of_atoms": 0.025}], "energy_above_that_mixture_meV_per_atom": 98}, "notes_on_the_results": {"notes": ["A learned potential took the relaxation's first steps, and DFT finished it. Its relaxation looked for no distortion of lower symmetry, except any that an order of spins or orbitals brings. A separate calculation of its harmonic phonons, in the same method, gave an imaginary mode. That may mean that the crystal would distort at 0 K, but in a metal or a magnet it can also be only an error of that calculation. These values are for the structure as given.", "Through its 7 S, La1 shares edges with 8 La and 1 Ge, and corners with 2 La and 1 Ge. Through its 7 S, La2 shares a face with 1 La, edges with 5 La and 1 Ge, and corners with 5 La and 3 Ge. Through its 4 S, Ge shares edges with 3 La, and corners with 7 La.", "The band gap is indirect, from the zone-boundary point k = (0.5, 0.5, 0) to the zone-boundary point k = (0, 0, 0.5). The least direct gap lies at the zone-boundary point k = (0.5, 0.5, 0.5). Here k is in the reciprocal axes of the conventional cell.", "In r²SCAN+rVV10, a gap as narrow as this crystal's is often half the real one, or less."]}, "run_times": {"relaxation_and_ground_state": ["The learned potential PET-MAD, first guess at the structure, which DFT may not use (20 atoms): 15 s on 4 vCPUs (AMD EPYC).", "r²SCAN+rVV10 single point (20 atoms, 16 k-points, spin-polarised): 48 s on 4 vCPUs (AMD EPYC).", "r²SCAN+rVV10 single point, 16 runs: from 11 s (20 atoms, 72 k-points, light settings) to 2.5 min (20 atoms, 192 k-points, spin-polarised) on 16 vCPUs (AMD EPYC), summing to 13 min.", "r²SCAN+rVV10 relaxation, 2 runs (20 atoms): 37 s (90 k-points, 5 steps) and 70 s (48 k-points, spin-polarised, 6 steps) on 16 vCPUs (AMD EPYC).", "r²SCAN+rVV10 single point with band energies, 3 runs (20 atoms, 90 k-points, spin-polarised): from 83 s (bands at 30 k-points) to 1.9 min (bands at 93 k-points) on 16 vCPUs (AMD EPYC), summing to 5.0 min.", "Together these used 5.3 vCPU-hours."]}}